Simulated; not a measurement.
{"formula": "LiBNH5", "space_group": "Pbca", "property": "refractive index and optical absorption", "method": {"name": "r²SCAN+rVV10 by independent particles, moved to HSE06's gap, without excitons, local fields, phonons or spin–orbit coupling", "program": "dft", "known_error": "In our tests on 54 crystals with direct gaps over 1.2 eV, it missed the refractive index measured below the gap by 3% on average, while Abbe numbers were about a quarter too high, and absorption near the edge was often only half the measured."}, "notes": ["Local fields would lower the index and the absorption most for light polarised perpendicular to its layers. In our tests on four layered semiconductors, that index less the one within the layers was 0.2 to 0.6 too high, so a large birefringence may be half the real one, and a small one many times too small or of the wrong sign.", "The remaining notes are on the crystal's structure and ground state.", "The gap in r²SCAN+rVV10 is typically 20 to 30% too narrow, by our tests."], "values": {"refractive_index_at_long_wavelengths": 1.63, "electronic_permittivity": 2.64, "refractive_index_at_589_nm": 1.64, "refractive_index_at_589_nm_by_polarisation": {"along a": 1.64, "along b": 1.65, "along c": 1.64}, "birefringence_at_long_wavelengths": 0.017, "birefringence_at_589_nm": 0.018, "abbe_number": 52, "onset_of_direct_absorption_at_1_per_μm_eV": 6.56, "onset_above_band_gap_eV": 0.9, "onset_of_direct_absorption_at_10_per_μm_eV": 7.22, "direct_absorption_at_589_nm_per_μm": 0, "efficiency_of_an_ideal_solar_cell_0.5_μm_thick_by_direct_absorption_percent": 0.0}, "structure": {"cell": {"a": 5.075, "b": 6.856, "c": 13.385}, "sites": [["Li", "8c", 0.0732, 0.0516, 0.1745], ["B", "8c", 0.0441, 0.5986, 0.8503], ["N", "8c", 0.2056, 0.0667, 0.913], ["H", "8c", 0.0412, 0.561, 0.1778], ["H", "8c", 0.0977, 0.6927, 0.7749], ["H", "8c", 0.1295, 0.1962, 0.936], ["H", "8c", 0.141, 0.1832, 0.6072], ["H", "8c", 0.2576, 0.0079, 0.4771]], "relaxed_in": "r²SCAN+rVV10", "starting_structure": "a calculated one from the Materials Project"}, "ground_state": {"method": "r²SCAN+rVV10", "program": "dft", "energy_above_hull_meV_per_atom": 35, "magnetic_order": "none"}, "notes_on_the_results": {"notes": ["Every transition is moved up by 1.06 eV, which makes the least direct gap 6.14 eV, as in HSE06. The band gap in HSE06 is 5.67 eV, and without phonons nothing is absorbed between the two.", "The transition across r²SCAN+rVV10's least direct gap, at Γ, is forbidden or nearly so: its Kane energy 2|p|²/m is under 0.01 eV. The first transition at that point whose mean Kane energy is 1 eV or more lies 1.37 eV higher.", "Direct absorption that is under 1 per μm, but can still matter in a thick piece, begins at the least direct gap of 6.14 eV.", "Some polarisation reaches 1 per μm at 6.53 eV, and at 6.87 eV all of them do, a spread of 0.34 eV. By axis, it is first reached at 6.56 eV along a, 6.53 eV along b and 6.87 eV along c.", "Up to 13 eV, the mean ε₂, smoothed, has a peak of 4.3 at 10.0 eV.", "The onsets share the error of HSE06's gap. In our tests on crystals other than halides to which it gave 4 to 6 eV, HSE06 missed 14 measured band gaps by 0.4 eV on average, nearly always too narrow, and 28 edges of absorption by as much, either way."]}, "run_times": {"this_property": ["HSE06 single point with band energies (64 atoms, 18 k-points, bands at 8 k-points): 32 s on 16 vCPUs (AMD EPYC).", "r²SCAN+rVV10 single point with independent-particle optics, 2 runs (64 atoms, 40 k-points): 16 s (1 k-point for the optics, 94 empty bands) and 2.6 min (131 empty bands) on 16 vCPUs (AMD EPYC).", "Together these used 54 vCPU-minutes."]}}